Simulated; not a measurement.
{"title": "First ligand exchange, on amorphous Ta₂O₅ with 4.7 OH per nm²: Ti(NMe₂)₄ binds at O–H and loses NMe₂ as HNMe₂", "sort": "first ligand exchange", "process": "Steps of this sort occur in a precursor's half-cycle of atomic layer deposition. These molecules and this surface are one of many combinations that were calculated for comparison, and need not be a working process.", "equation": "O–H* + Ti(NMe₂)₄ → O–Ti(NMe₂)₃* + HNMe₂", "notation": "A star marks what is bound to the surface. NMe₂ is dimethylamido.", "surface": "amorphous Ta₂O₅ with 4.7 OH per nm²", "molecules": ["Ti(NMe₂)₄, tetrakis(dimethylamido)titanium (TDMAT)", "HNMe₂, dimethylamine"], "series": [{"series": "on several surfaces: Ti(NMe₂)₄ binds at X–H and loses NMe₂ as HNMe₂", "what_changes": "the surface", "here": "amorphous Ta₂O₅ with 4.7 OH per nm²"}, {"series": "on amorphous Ta₂O₅ with 4.7 OH per nm²: M(NMe₂)₄ binds at O–H and loses NMe₂ as HNMe₂", "what_changes": "the central atom M", "here": "Ti"}, {"series": "on amorphous Ta₂O₅ with 4.7 OH per nm²: TiL₄ binds at O–H and loses L as HL", "what_changes": "the ligand L", "here": "NMe₂"}, {"series": "on amorphous Ta₂O₅ with 4.7 OH per nm²: Ti(NMe₂)₄ loses one NMe₂ after another, the first as it arrives from the gas", "what_changes": "the number of ligands already lost", "here": 0}], "method": {"slab": "The slab was cut from a glass that the learned potential PET-MAD-S 1.6 quenched from the melt, and that r²SCAN+rVV10 relaxed to zero stress. Its lower part is held, and carries three split water molecules. That potential placed the water, and annealed the slab, and r²SCAN+rVV10 then chose among several forms. This is one patch of 1.3 nm² of one glass, whose sites differ from each other and from other patches'. For this record DFT relaxed all but the 49 held atoms of the slab's 102 (Ta₂₄H₁₂O₆₆), in a periodic cell of 11.13 by 11.42 Å at 92° (1.27 nm²) that is 32.5 Å high.", "dft": "Plane-wave PAW DFT in our DFT code, with a cutoff of 540 eV (around which the plane waves fade out), the Γ point alone, Gaussian smearing of 0.01 eV and a dipole correction. Each gas is one molecule in a box, at the same cutoff. Structures were converged on r²SCAN+rVV10's own forces, to 0.03 eV/Å unless a doubt says otherwise, by our optimiser, in which a learned potential only chooses the next point. Each energy is then a single point with a search for lower electronic states, magnetic ones included. The values in HSE06-D3(BJ), rev-vdW-DF2, RPBE and ωB97M-V are such single points on r²SCAN+rVV10's structures, and not those methods' own minima or saddles. RPBE has no dispersion term, so can put a state that dispersion binds, as it does a large adsorbed molecule, far too high.", "search": "Paths were searched with the potential PET-MAD (PET-MAD-S 1.6, learned from r²SCAN without spin), with D3(BJ) added. From 32 choices of reacting atoms it relaxed 224 poses with the bonds half made, tried to climb from 32 of them to saddles, and drove the bonds from 20 other starts, and found 33 paths, repeats included. The choices were of these sorts: at an OH bonded to one Ta, with that group's own hydrogen; at an OH bonded to two Ta, with that group's own hydrogen; at an OH bonded to one Ta, with the proton of a neighbour, an OH bonded to one Ta; at an OH bonded to one Ta, with the proton of a neighbour, an OH bonded to two Ta; at an OH bonded to two Ta, with the proton of a neighbour, an OH bonded to one Ta; at an OH bonded to two Ta, with that group's own hydrogen, from a start that also touches an O atom bonded to two Ta; at an OH bonded to two Ta, with that group's own hydrogen, from a start that also touches an OH bonded to one Ta; at an OH bonded to one Ta, with that group's own hydrogen, from a start that also touches an OH bonded to two Ta; and 1 more. A second learned potential made 189 further searches for saddles and relaxed 200 poses of the adsorbed gas. One of the lowest paths was then tried in DFT. A lower path, or another reaction altogether, may exist. Any barrier between the gas and the path's start wasn't searched for in DFT.", "zero_point_terms": "They are harmonic, from the vibrations of 16 atoms at and around the reacting bonds, with all the others held. Each is for r²SCAN+rVV10's own states, and needn't suit a method whose value is between others. None is given for a value whose free molecule isn't wholly among those atoms."}, "known_errors": ["This sort of step missed our check against measurements. Against 4 measured apparent activation energies, of silanes with silica's OH and of water with Al–CH₃, with zero-point terms added, r²SCAN+rVV10 was off by 0.27 eV on average (31% of their mean size), and too low in 2. On the same structures the error was 0.26 eV (30%) in HSE06-D3(BJ), 0.28 eV (33%) in rev-vdW-DF2, 0.48 eV (56%) in RPBE. Of 5 differences over 0.3 eV between those cases, r²SCAN+rVV10 had the right sign in 3, and was off by 0.45 eV (55%) on average. One reference was measured in supercritical CO₂, and one is our slope through two measured rates. No barrier of a metal precursor, or on a nitride, was checked. As a rough test of energies, one molecule's ligand exchanges in r²SCAN+rVV10 released this share of a whole cycle's measured heat, which includes the film's condensation: 72% for Al₂O₃.", "In 97 random steps of this kind, searched with one potential, a second search with twice the tries found a path more than 0.1 eV lower, or one with no barrier, in 16, where barriers averaged 0.9 eV. Three slower ones hadn't ended, and neither search can find a mechanism that wasn't among its routes.", "On our structures, mostly of non-metals, VASP's single points repeated 133 of r²SCAN+rVV10's barriers to 0.008 eV on average (1% of their mean size), and 159 reaction energies to 0.012 eV (1%). A finer k-mesh moved such values by under 0.01 eV on average (under 1%), and by 0.17 eV at most.", "Energies are electronic ones, extrapolated to no smearing, with no zero-point, thermal or entropy terms and no spin–orbit coupling. They hold for this slab and coverage, and the slab's size wasn't varied for this case."], "reacting_bonds": {"site_and_mechanism": "at an OH bonded to one Ta, with that group's own hydrogen", "bonds_to_form": ["H99–N114", "Ti103–O82"], "bonds_to_break": ["O82–H99"], "bonds_free_to_break_or_stay": ["Ti103–N114"]}, "outcome": "No barrier was found along this path. DFT followed it downhill to the reacted state. It starts 0.35 eV below the reactants apart, with the gas's nearest atom 2.7 Å from one of the surface's. The gas can also stay whole, as the adsorbed complex, and the barrier from that is unknown. The path's largest rise is from the path's end to the products apart.", "values": [{"quantity": "barrier from the path's start to its end", "definition": "No saddle was found, in r²SCAN+rVV10. The other methods didn't test that.", "eV": {"r²SCAN+rVV10": 0.0}}, {"quantity": "largest rise", "definition": "Each method's own largest rise from one state to a later one, between the reactants and the products, among the states that it calculated, but for the adsorbed complex. In r²SCAN+rVV10 it's from the path's end to the products apart.", "eV": {"r²SCAN+rVV10": 0.46, "HSE06-D3(BJ)": 0.35, "rev-vdW-DF2": 0.38, "RPBE": 0.0, "ωB97M-V": 0.43}, "agreement": "The slab's 4 methods with dispersion span 0.11 eV, or 24% of r²SCAN+rVV10's value.", "zero_point_term_to_add_eV": {"r²SCAN+rVV10": -0.09}}, {"quantity": "adsorption energy", "definition": "The energy of the adsorbed complex less that of the reactants apart. It's negative where the gas binds, before it reacts. Only places near the reacting sites were searched.", "eV": {"r²SCAN+rVV10": -1.4, "HSE06-D3(BJ)": -1.51, "rev-vdW-DF2": -1.04, "RPBE": 1.47, "ωB97M-V": -1.45}, "agreement": "The slab's 4 methods with dispersion agree on the sign, and span 0.47 eV, or 34% of r²SCAN+rVV10's value. RPBE, without dispersion, has the opposite sign to r²SCAN+rVV10."}, {"quantity": "reaction energy", "definition": "The energy of the products apart less that of the reactants apart. It's negative where the step releases energy. The surface after was relaxed from this path's end, and may not be in its lowest form.", "eV": {"r²SCAN+rVV10": -1.77, "HSE06-D3(BJ)": -1.91, "rev-vdW-DF2": -1.58, "RPBE": -0.96, "ωB97M-V": -1.79}, "agreement": "The slab's 4 methods with dispersion agree on the sign, and span 0.33 eV, or 19% of r²SCAN+rVV10's value. RPBE, without dispersion, has the same sign as r²SCAN+rVV10."}, {"quantity": "reaction energy to the lowest product found", "definition": "The same equation's energy, to the lowest product of a separate search over sites and conformers, which a learned potential proposed and DFT relaxed. No path to that product was calculated. This case's series take this value. Its route or site, before it relaxed: at an OH bonded to two Ta, with that group's own hydrogen, from a start that also touches an O atom bonded to two Ta. In it O64 is bonded to Ta57 and Ta83; O84 is bonded to Ta83, Ta77 and Ti103; Ti103 is bonded to N132, N123, N114, O84 and O100. It's the lower of the two in r²SCAN+rVV10, but in RPBE the product of the plain reaction energy lies lower.", "eV": {"r²SCAN+rVV10": -1.94, "HSE06-D3(BJ)": -1.93, "rev-vdW-DF2": -1.62, "RPBE": -0.08, "ωB97M-V": -1.9}, "agreement": "The slab's 4 methods with dispersion agree on the sign, and span 0.32 eV, or 16% of r²SCAN+rVV10's value. RPBE, without dispersion, has the same sign as r²SCAN+rVV10."}, {"quantity": "reaction energy before anything leaves", "definition": "The energy of the path's end less that of the reactants apart.", "eV": {"r²SCAN+rVV10": -2.23, "HSE06-D3(BJ)": -2.26, "rev-vdW-DF2": -1.96, "RPBE": -0.64, "ωB97M-V": -2.22}, "agreement": "The slab's 4 methods with dispersion agree on the sign, and span 0.30 eV, or 13% of r²SCAN+rVV10's value. RPBE, without dispersion, has the same sign as r²SCAN+rVV10."}, {"quantity": "desorption energy of what leaves", "definition": "The energy of the products apart less that of the path's end. It includes the surface's relaxation afterwards, and no barrier to it was searched for.", "eV": {"r²SCAN+rVV10": 0.46, "HSE06-D3(BJ)": 0.35, "rev-vdW-DF2": 0.38, "RPBE": -0.32, "ωB97M-V": 0.43}, "agreement": "The slab's 4 methods with dispersion agree on the sign, and span 0.11 eV, or 24% of r²SCAN+rVV10's value. RPBE, without dispersion, has the opposite sign to r²SCAN+rVV10.", "zero_point_term_to_add_eV": {"r²SCAN+rVV10": -0.09}}], "states": {"about": "All of these are r²SCAN+rVV10's, unless a key names another method. An atom's number is its place in the cell, and a bonded neighbour is any atom within about 1.3 times the sum of the covalent radii, which at a saddle can be a mere contact. Energies count from the surface before the step, with any arriving gas far away. Stiff vibrations are the harmonic ones above 1300 cm⁻¹, of the atoms around the reacting bonds alone. A slab's gap and edges are those of the whole thin slab at its k-points, surface states and underside included, so they aren't the material's own. Where a molecule has no bound empty level, its LUMO is a state of its box. The dipole is the whole cell's, and is positive where its positive end is on top.", "in_order": [{"state": "the surface before the step", "is": "a minimum", "lengths_Å": {"O82–H99": 0.96}, "stiff_vibrations_per_cm": [3861], "bonded_neighbours_Å": {"O82": "H99 0.96, Ta72 1.89", "H99": "O82 0.96"}, "bader_charges_e": {"O82": -1.19, "H99": 0.62}, "gap_eV": {"r²SCAN+rVV10": 3.77, "HSE06-D3(BJ)": 4.87}, "band_edges_from_the_vacuum_eV": {"r²SCAN+rVV10": {"highest_filled": -6.63, "lowest_empty": -2.87}, "HSE06-D3(BJ)": {"highest_filled": -7.41, "lowest_empty": -2.54}}, "dipole_e_Å": 0.37}, {"state": "the arriving gas", "is": "a molecule of TiC₈H₂₄N₄", "lengths_Å": {"Ti103–N114": 1.91}, "bonded_neighbours_Å": {"Ti103": "N114 1.91, N123 1.91, N132 1.91, N105 1.91", "N114": "C113 1.44, C115 1.45, Ti103 1.91"}, "bader_charges_e": {"Ti103": 2.07, "N114": -1.22}, "homo_lumo_gap_eV": {"r²SCAN+rVV10": 3.46, "HSE06-D3(BJ)": 4.55}}, {"state": "the adsorbed complex", "is": "a minimum off the path, the lowest that was found with the gas whole, which may lie at another site", "energy_eV": -1.4, "lengths_Å": {"Ti103–N114": 1.92, "N123–Ta60": 2.55, "N105–H95": 1.68}, "bonded_neighbours_Å": {"Ta60": "O50 1.89, O53 1.95, O78 1.96, O70 1.97, O69 1.98, N123 2.55", "H95": "O94 1.01", "Ti103": "N132 1.85, N114 1.92, N105 1.98, N123 2.04", "N105": "C104 1.46, C106 1.46, Ti103 1.98", "N114": "C115 1.45, C113 1.45, Ti103 1.92", "N123": "C124 1.48, C122 1.48, Ti103 2.04, Ta60 2.55"}, "bader_charges_e": {"Ta60": 3.01, "H95": 0.61, "Ti103": 2.06, "N105": -1.21, "N114": -1.18, "N123": -1.22, "sum over the atoms from the gas": 0.17}, "gap_eV": {"r²SCAN+rVV10": 2.72, "HSE06-D3(BJ)": 3.65}, "dipole_e_Å": 0.75, "other_bonds_since_the_reactants": "Ta60–N123 formed"}, {"state": "the path's start", "is": "no minimum, but the point from which DFT's free relaxation began, as the potential's search placed it", "energy_eV": -0.35, "lengths_Å": {"H99–N114": 2.89, "Ti103–O82": 4.34, "O82–H99": 0.96, "Ti103–N114": 1.92}}, {"state": "the path's end", "is": "a minimum", "energy_eV": -2.23, "lengths_Å": {"H99–N114": 1.02, "Ti103–O82": 2.05, "O82–H99": 2.18, "Ti103–N114": 2.33}, "bonded_neighbours_Å": {"O82": "Ta72 1.80, Ti103 2.05", "H99": "N114 1.02", "Ti103": "N132 1.88, N123 1.91, N105 1.94, N114 2.33, O82 2.05", "N114": "H99 1.02, C115 1.47, C113 1.48, Ti103 2.33"}, "bader_charges_e": {"O82": -1.18, "H99": 0.4, "Ti103": 2.1, "N114": -1.09}, "gap_eV": {"r²SCAN+rVV10": 2.57, "HSE06-D3(BJ)": 3.49}, "dipole_e_Å": 0.79}, {"state": "the surface after the step", "is": "a minimum", "lengths_Å": {"Ti103–O82": 1.92}, "bonded_neighbours_Å": {"O82": "Ta72 1.83, Ti103 1.92", "Ti103": "N132 1.87, N105 1.88, N123 1.89, O82 1.92"}, "bader_charges_e": {"O82": -1.2, "Ti103": 2.09}, "gap_eV": {"r²SCAN+rVV10": 2.71, "HSE06-D3(BJ)": 3.66}, "band_edges_from_the_vacuum_eV": {"r²SCAN+rVV10": {"highest_filled": -5.22, "lowest_empty": -2.5}, "HSE06-D3(BJ)": {"highest_filled": -5.86, "lowest_empty": -2.2}}, "dipole_e_Å": 0.63}, {"state": "the leaving gas", "is": "a molecule of C₂H₇N", "lengths_Å": {"H99–N114": 1.01}, "bonded_neighbours_Å": {"H99": "N114 1.01", "N114": "H99 1.01, C115 1.45, C113 1.45"}, "bader_charges_e": {"H99": 0.34, "N114": -1.03}, "homo_lumo_gap_eV": {"r²SCAN+rVV10": 5.15, "HSE06-D3(BJ)": 5.61}}]}, "structures": {"about": "Positions in Å of the reacting groups and the atoms that hold them, with the vacuum along +z. The slab is periodic in its plane, so two bonded atoms may be printed a cell apart. The minima and saddles are r²SCAN+rVV10's.", "the path's start": "Ta72 8.03 3.81 15.92; O82 8.58 4.26 17.66; H99 8.48 3.92 18.55; Ti103 9.37 5.29 21.81; C104 8.67 5.15 24.61; N105 9.77 5.24 23.67; C106 11.05 5.20 24.34; H107 8.72 4.23 25.21; H108 8.67 6.00 25.31; H109 7.71 5.16 24.08; H110 11.16 6.04 25.05; H111 11.86 5.27 23.61; H112 11.19 4.27 24.91; C113 6.67 4.22 20.89; N114 8.00 4.00 21.40; C115 8.14 2.70 22.04; H116 5.92 4.16 21.70; H117 6.59 5.21 20.44; H118 6.38 3.47 20.14; H119 9.14 2.58 22.45; H120 7.96 1.88 21.33; H121 7.42 2.59 22.87; C122 8.35 8.12 22.28; N123 8.72 7.03 21.41; C124 8.65 7.40 20.01; H125 8.42 7.81 23.32; H126 7.32 8.46 22.09; H127 9.01 8.99 22.14; H128 8.97 6.56 19.37; H129 7.63 7.67 19.71; H130 9.30 8.25 19.78; C131 11.32 3.67 20.16; N132 10.96 4.90 20.82; C133 11.95 5.94 20.63; H134 10.56 2.91 20.32; H135 11.43 3.82 19.07; H136 12.28 3.27 20.53; H137 11.64 6.87 21.13; H138 12.93 5.65 21.05; H139 12.11 6.16 19.56", "the path's end": "Ta72 8.00 3.80 15.86; O82 8.45 4.25 17.54; H99 7.83 2.49 18.67; Ti103 8.91 4.81 19.46; C104 8.18 4.51 22.34; N105 9.24 4.64 21.36; C106 10.52 4.68 22.04; H107 8.28 3.60 22.94; H108 8.19 5.35 23.05; H109 7.20 4.51 21.86; H110 10.56 5.52 22.75; H111 11.33 4.81 21.32; H112 10.71 3.77 22.62; C113 6.14 3.24 19.43; N114 7.57 2.90 19.57; C115 7.77 1.85 20.58; H116 5.78 3.69 20.35; H117 6.01 3.95 18.61; H118 5.55 2.34 19.21; H119 8.83 1.68 20.73; H120 7.28 0.92 20.27; H121 7.34 2.17 21.53; C122 7.74 7.37 20.58; N123 8.01 6.49 19.45; C124 7.54 7.11 18.22; H125 8.16 6.95 21.49; H126 6.66 7.52 20.71; H127 8.19 8.36 20.41; H128 7.84 6.54 17.35; H129 6.44 7.21 18.21; H130 7.97 8.12 18.12; C131 11.28 3.88 18.46; N132 10.68 5.11 18.91; C133 11.39 6.29 18.47; H134 10.71 3.01 18.83; H135 11.30 3.80 17.36; H136 12.30 3.76 18.84; H137 10.87 7.18 18.83; H138 12.41 6.31 18.87; H139 11.46 6.34 17.38"}, "run_times": ["search for the step's paths with the learned potential PET-MAD and D3(BJ) (139 atoms): 7,481 s on 16 vCPUs (AMD EPYC).", "first guesses at the step's saddles with the learned potential PET-MAD and D3(BJ) (139 atoms): 1,018 s on 16 vCPUs (AMD EPYC).", "searches for saddles and their ends with a learned potential, and not DFT, 3 runs (139 atoms): 20 to 338 s each on one shared H100.", "turning groups about their bonds, with no energies: 4 s on 4 vCPUs (AMD EPYC).", "relaxations with a learned potential, and not DFT, 2 runs (129 to 139 atoms): 60 to 67 s each on one shared H100.", "checks of the proposed structures with the learned potential PET-MAD and D3(BJ), 2 runs (139 atoms): 74 to 328 s each on 8 vCPUs (AMD EPYC).", "r²SCAN+rVV10 relaxation in our DFT code, with the learned potential PET-MAD choosing the steps, 10 runs (102 to 139 atoms): 82 to 864 s each on 16 vCPUs (AMD EPYC, Intel Xeon).", "r²SCAN+rVV10 single point in our DFT code, with a search for lower electronic states, 12 runs (102 to 139 atoms): 163 to 868 s each on 16 vCPUs (AMD EPYC, Intel Xeon).", "r²SCAN+rVV10 relaxation of a molecule in our DFT code, with the learned potential PET-MAD choosing the steps (37 atoms): 52 s on 16 vCPUs (AMD EPYC).", "r²SCAN+rVV10 single point of a molecule in our DFT code, with a search for lower electronic states (37 atoms): 44 s on 16 vCPUs (AMD EPYC).", "r²SCAN+rVV10 search for saddles and their ends in our DFT code, with the learned potential PET-MAD choosing the steps (139 atoms): 464 s on 16 vCPUs (AMD EPYC).", "search for the lowest product with the learned potential PET-MAD and D3(BJ) (139 atoms): 635 s on 16 vCPUs (Intel Xeon).", "r²SCAN+rVV10 relaxation of a molecule in our DFT code, with the learned potential PET-MAD choosing the steps, 2 runs (10 atoms): 29 to 57 s each on 8 vCPUs (AMD EPYC, Intel Xeon).", "r²SCAN+rVV10 single point of a molecule in our DFT code, with a search for lower electronic states, 2 runs (10 atoms): 22 to 33 s each on 8 vCPUs (AMD EPYC, Intel Xeon).", "rev-vdW-DF2 single point in our DFT code, with a search for lower electronic states, 2 runs (102 to 129 atoms): 116 to 154 s each on 16 vCPUs (Intel Xeon).", "RPBE single point in our DFT code, with a search for lower electronic states, 2 runs (102 to 129 atoms): 70 to 87 s each on 16 vCPUs (Intel Xeon).", "HSE06-D3(BJ) single point in our DFT code, with a search for lower electronic states, 2 runs (102 to 129 atoms): 457 to 922 s each on 16 vCPUs (AMD EPYC 9R45, Intel Xeon).", "ωB97M-V single point in our DFT code, with a search for lower electronic states, 2 runs (102 to 129 atoms): 2,367 to 2,527 s each on 16 vCPUs (AMD EPYC, Intel Xeon).", "rev-vdW-DF2 single point of a molecule in our DFT code, with a search for lower electronic states (37 atoms): 24 s on 16 vCPUs (AMD EPYC).", "RPBE single point of a molecule in our DFT code, with a search for lower electronic states (37 atoms): 13 s on 16 vCPUs (AMD EPYC).", "HSE06-D3(BJ) single point of a molecule in our DFT code, with a search for lower electronic states (37 atoms): 13 s on one H200.", "ωB97M-V single point of a molecule in our DFT code, with a search for lower electronic states (37 atoms): 21 s on one H200.", "rev-vdW-DF2 single point of a molecule in our DFT code, with a search for lower electronic states (10 atoms): 41 s on 8 vCPUs (Intel Xeon).", "RPBE single point of a molecule in our DFT code, with a search for lower electronic states (10 atoms): 14 s on 8 vCPUs (Intel Xeon).", "HSE06-D3(BJ) single point of a molecule in our DFT code, with a search for lower electronic states (10 atoms): 29 s on 8 vCPUs (Intel Xeon).", "ωB97M-V single point of a molecule in our DFT code, with a search for lower electronic states (10 atoms): 79 s on 8 vCPUs (Intel Xeon).", "rev-vdW-DF2 single points on 3 structures in our DFT code, with a search for lower electronic states (139 atoms): 234 s on 16 vCPUs (AMD EPYC).", "RPBE single points on 3 structures in our DFT code, with a search for lower electronic states (139 atoms): 358 s on 16 vCPUs (AMD EPYC 9755).", "HSE06-D3(BJ) single points on 3 structures in our DFT code, with a search for lower electronic states (139 atoms): 2,119 s on 16 vCPUs (Intel Xeon).", "ωB97M-V single points on 3 structures in our DFT code, with a search for lower electronic states (139 atoms): 5,643 s on 16 vCPUs (AMD EPYC).", "r²SCAN+rVV10 force constants by finite differences in our DFT code, 5 runs (37 to 139 atoms): 281 to 2,867 s each on 16 vCPUs (AMD EPYC, Intel Xeon).", "r²SCAN+rVV10 force constants by finite differences in our DFT code (10 atoms): 240 s on 8 vCPUs (Intel Xeon)."]}